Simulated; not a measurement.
{"property": "migration barrier of a dopant or an impurity", "host": "LiTaO3", "host_structure": "rhombohedral", "guest": "C", "defect": "interstitial C", "charge": 4, "unpaired_electrons": 0, "choice_of_charge": "A rough first look in r²SCAN tried the charges +4, +2, 0 and −2. This one was taken as the lowest of those over part of the gap. It needn't be the stable one at a given Fermi level.", "definition": "The highest point of the lowest path that was found on which the guest can travel without end in at least one direction, counted from the defect's lowest form (a form is a relaxed local minimum), at a fixed charge and spin. As for diffusion in equilibrium, the path needn't pass through that form, though a guest that starts there has to get out of it first. The guest may take a host atom's site while that atom stays beside it (within 3.3 Å for the lowest form, unless the path has a lower one, and about 4.7 Å on the way, or 0.3 Å more in the larger cell). It leaves out the energy to form the defect, and any trapping at others.", "method": "Plane-wave PAW DFT in our DFT code, on the host's r²SCAN lattice, with the supercell fixed and all atoms free. Forms were relaxed from many starts and joined by climbing-image elastic bands, in r²SCAN at 420 eV, in 80 sites with one mean-value k-point. The search then went on from its low forms and hops in 250 sites with the Γ point. In all it took 157 relaxations and 144 bands in r²SCAN. r²SCAN's barrier is from single points on the deciding structures, at 520 eV with one mean-value k-point. HSE06's adds to each of those the change from r²SCAN to HSE06 in the 80-site cell, where both relaxed the forms and the bands. HSE06 had no search of its own. The barrier has no spin polarisation. Single points at 420 eV, with the searches' k-points, then tested the lowest form and the highest saddle against r²SCAN's triplet and, if that lay under 2.5 eV above, against a start with opposite spins. Warnings about magnetism can come from those. A charged cell has a uniform background, and no correction, which would nearly cancel in a barrier. There is no zero-point, thermal, spin–orbit or added dispersion term.", "known_errors": "Against measured barriers of interstitials, r²SCAN missed 13 in covalent semiconductors, mostly silicon, by 0.11 eV on average (at worst 0.75 too low); 5 of H, Li and He in TiO₂, SnO₂ and In₂O₃ by 0.42 eV on average (at worst 1.15 too low); and 10 loosely measured ones, most in nitrides, by 0.43 eV on average (at worst 1.15 too low). HSE06 did about as well. None was of a halogen or in HfO₂, ZrO₂ or Al₂O₃, and a measured barrier can include trapping or be along a harder direction. The search can miss a lower form or path. A second one, with other random starts and twice the effort, moved 3 of 97 barriers by over 0.1 eV. VASP, on the same structures, came within 0.02 eV of 18 r²SCAN barriers of closed-shell defects in hosts with a gap, on average, and 0.11 at worst.", "doubts": ["Some of these results are doubtful; see the notes after them."], "migration_barrier_eV": {"r2SCAN": 1.64, "HSE06": 1.67}, "r2SCAN_barrier_is_for_travel": "in all three dimensions, to within about 0.05 eV", "directions": {"about": "These are r²SCAN's as relaxed, and those by extent count from form A. Directions and planes are in the conventional cell, and stand for their equivalents, which together may span more dimensions than one path does. All but the lowest had a lighter search, and so are upper bounds.", "r2SCAN_barriers_by_extent_of_travel_eV": {"along [1 2 -1]": 1.64, "in all three dimensions": 1.65}}, "path": {"about": "Structures and energies here are r²SCAN's as relaxed, before the final single points, and energies count from form A. A letter stands for all of a form's copies by symmetry, and a hop may be taken either way. Up to five of the lowest forms are listed, with those on the path. Other atoms than those named may lie well off their sites.", "forms": {"A": {"r2SCAN_energy_eV": 0.0, "is": "C between the sites. Nearest to the guest are 3 O at 1.28 to 1.29 Å."}, "B": {"r2SCAN_energy_eV": 0.05, "is": "C between the sites. Nearest to the guest are 3 O at 1.28 to 1.30 Å."}, "C": {"r2SCAN_energy_eV": 0.08, "is": "C between the sites. Nearest to the guest are 3 O at 1.28 to 1.29 Å."}, "D": {"r2SCAN_energy_eV": 0.14, "is": "C between the sites. Nearest to the guest are 3 O at 1.28 to 1.29 Å."}, "E": {"r2SCAN_energy_eV": 0.47, "is": "C between the sites. Nearest to the guest are 3 O at 1.28 to 1.30 Å."}, "F": {"r2SCAN_energy_eV": 0.49, "is": "C between the sites. Nearest to the guest are 3 O at 1.28 to 1.30 Å."}, "G": {"r2SCAN_energy_eV": 0.63, "is": "C between the sites, with a displaced Li atom 2.2 Å from it. Nearest to the guest are 3 O at 1.28 to 1.29 Å."}, "H": {"r2SCAN_energy_eV": 0.87, "is": "C between the sites. Nearest to the guest are 4 O at 1.37 to 1.43 Å."}, "I": {"r2SCAN_energy_eV": 0.94, "is": "C between the sites. Nearest to the guest are 4 O at 1.37 to 1.43 Å."}, "J": {"r2SCAN_energy_eV": 1.32, "is": "C between the sites. Nearest to the guest are 4 O at 1.39 to 1.43 Å."}}, "hops": [{"hop": 1, "between": ["A", "I"], "largest_moves": "Li by 1.1 Å and C by 0.6 Å", "r2SCAN_energies_along_it_eV": [0.0, 0.1, 0.26, 1.07, 0.94]}, {"hop": 2, "between": ["E", "I"], "largest_moves": "Li by 1.1 Å and C by 0.5 Å", "r2SCAN_energies_along_it_eV": [0.47, 0.55, 0.56, 1.09, 0.94]}, {"hop": 3, "between": ["J", "E"], "largest_moves": "O by 0.9 Å and C by 0.5 Å", "r2SCAN_energies_along_it_eV": [1.32, 1.5, 0.98, 0.59, 0.47]}, {"hop": 4, "between": ["J", "B"], "largest_moves": "O by 1.0 Å and C by 0.6 Å", "r2SCAN_energies_along_it_eV": [1.32, 1.64, 0.94, 0.2, 0.05], "is_the_highest": true}, {"hop": 5, "between": ["B", "G"], "largest_moves": "C by 0.9 Å and O by 0.7 Å", "r2SCAN_energies_along_it_eV": [0.05, 0.33, 1.15, 1.22, 0.63]}, {"hop": 6, "between": ["F", "G"], "largest_moves": "Li by 1.8 Å and C by 1.8 Å", "r2SCAN_energies_along_it_eV": [0.49, 0.94, 1.01, 1.06, 1.52, 1.51, 1.46, 1.0, 0.63]}, {"hop": 7, "between": ["H", "F"], "largest_moves": "Li by 0.9 Å and C by 0.5 Å", "r2SCAN_energies_along_it_eV": [0.87, 1.02, 0.48, 0.49, 0.49]}, {"hop": 8, "between": ["H", "E"], "largest_moves": "O by 0.5 Å, C by 0.5 Å and Li by 0.4 Å", "r2SCAN_energies_along_it_eV": [0.87, 1.02, 0.63, 0.48, 0.47]}], "a_sequence_of_hops_that_repeats": [1, 2, 3, 4, 5, 6, 7, 8, 2, 1], "at_the_highest_saddle": "Nearest to the guest are 3 O at 1.34 to 1.35 Å and 1 O at 1.80 Å."}, "r2SCAN_as_relaxed_by_sites_in_the_supercell_eV": {"80": 1.73, "250": 1.64, "80, for the larger cell's form and saddle": 1.76}, "structures": {"about": "The cells are the host's r²SCAN ones. The atoms are those within 4.5 Å of the guest, in Å from it, as r²SCAN relaxed them. The saddle needn't lie beside the lowest form.", "space_group": "R3c (161)", "conventional_cell_ang": [[5.137, 0.0, 0.0], [-2.568, 4.449, 0.0], [0.0, 0.0, 13.802]], "supercell_ang": [[0.0, 0.0, -13.802], [0.0, 14.829, 4.601], [12.842, 7.414, -4.601]], "lowest_form": ["C 0.00 0.00 0.00", "O -0.74 -0.84 -0.62", "O -0.21 0.51 1.16", "O 1.04 0.44 -0.64", "Li 0.83 -1.03 2.15", "O -0.84 2.31 -0.82", "Ta 0.77 2.49 0.23", "Li -1.93 0.76 -1.64", "Ta 0.85 -1.00 -2.37", "O 1.66 -2.13 -0.93", "O -0.27 -2.52 1.51", "O -2.49 -0.96 1.52", "O -0.19 0.41 -3.11", "O 2.66 -0.92 1.47", "Ta -1.92 -2.54 0.32", "O 2.27 1.91 1.37", "Ta -2.04 0.56 2.58", "O -2.77 1.90 1.45", "O -0.82 -0.63 3.68", "O -3.72 0.58 -0.85", "O 0.02 3.59 1.51", "Li 3.58 0.68 -1.61", "O 0.04 -2.42 -3.20", "Ta 3.29 -2.33 0.09", "O 1.75 3.55 -0.87", "O -3.38 -2.11 -0.82", "O -1.14 -3.82 -0.85", "O 1.71 0.42 3.69", "O 2.46 -0.71 -3.19", "Ta 3.32 0.61 2.43", "Li -1.91 3.60 0.83", "O -2.68 -0.65 -3.12", "Li 0.76 -3.88 -1.48", "Li 0.77 2.12 3.63", "Li 0.78 2.08 -3.75", "O -1.16 2.04 3.70", "O -2.40 2.04 -3.12", "Li -1.78 -2.37 3.31"], "highest_saddle": ["C 0.00 0.00 0.00", "O -0.90 0.40 0.91", "O -0.25 -0.85 -1.01", "O 1.11 -0.44 0.63", "O -0.01 1.60 -0.84", "Li 1.01 0.61 -2.11", "Li -1.85 -1.13 1.58", "Ta 0.97 0.75 2.41", "Ta 0.84 -2.61 -0.21", "Ta -1.88 2.02 -0.28", "O -0.67 -2.59 1.12", "O -2.52 0.57 -1.35", "O 1.88 1.93 1.21", "O 2.81 0.52 -1.24", "Ta -1.87 -0.89 -2.60", "O -0.06 -0.72 3.29", "O 2.40 -2.14 -1.19", "Li 0.84 3.46 0.49", "O -0.74 0.37 -3.52", "Li 3.55 -0.90 0.27", "O -2.65 -2.20 -1.27", "O -1.11 3.38 1.09", "O -3.27 1.82 1.07", "O 0.08 2.07 3.37", "Ta 3.40 2.03 -0.24", "Li 0.79 -2.49 3.01", "O 1.74 -0.72 -3.51", "Li -1.85 2.11 2.85", "O -3.71 -1.01 1.11", "O 0.14 -3.92 -1.27", "O 1.77 -3.62 1.08", "O 2.49 0.43 3.40", "O 2.34 3.32 -1.21", "O -2.67 0.36 3.31", "O 1.46 1.98 -3.49", "O -1.09 -2.43 -3.49", "Ta 3.41 -0.93 -2.59", "O -2.67 3.37 -1.29"]}, "notes_on_the_results": {"doubts": ["In r²SCAN a form with the displaced host atom further from the guest, or the host further rearranged, lies up to 0.2 eV below the lowest compact form. It isn't the zero here, so the barrier may be too low by that much, or the defect may break up before it travels."]}, "warnings_in_any_run_including_those_set_aside": {"cutoff_below_recommended": "The cutoff of 420 eV is below the recommended 500 eV.", "changed_orbitals": "An atom's p, d or f electrons moved to other orbitals or atoms between two SCF runs.", "lost_moment": "An atom or the cell lost its initial magnetic moment.", "changed_spin": "The magnetic moment of an atom or the cell changed by 0.3 Bohr magnetons between two SCF runs.", "neb_end_point": "The first end point is at least 0.041 eV higher than another geometry on the same side of the energy maximum, so the barrier from this end point is underestimated.", "barrier_in_doubt": "The path is highest at an end point, so it has no barrier, to the accuracy of force_tolerance."}, "run_times": ["a first look at one charge, with several r²SCAN relaxations side by side, in our DFT code (81 atoms): 303 s on 16 vCPUs (AMD EPYC).", "a stretch of the search, which is many r²SCAN relaxations and elastic bands, in our DFT code, 4 runs (81 to 251 atoms): 484 to 6,213 s each on 16 vCPUs (AMD EPYC).", "r²SCAN single point, in our DFT code, 2 runs (81 atoms): 18 s each on 16 vCPUs (AMD EPYC).", "r²SCAN single point, at the higher cutoff and on the finer mesh, in our DFT code, 8 runs (251 atoms): 39 to 62 s each on 16 vCPUs (AMD EPYC).", "relaxations in r²SCAN and then in HSE06, in our DFT code, 3 runs (81 atoms): 66 to 82 s each on 16 vCPUs (AMD EPYC).", "elastic bands in r²SCAN and then in HSE06, with their ends' relaxations, in our DFT code, 5 runs (81 atoms): 157 to 426 s each on 16 vCPUs (AMD EPYC).", "HSE06 single point, in our DFT code (81 atoms): 40 s on 16 vCPUs (AMD EPYC).", "r²SCAN single points that test a closed shell against spin-polarised states, in our DFT code, 3 runs (81 to 251 atoms): 47 to 274 s each on 16 vCPUs (AMD EPYC, Intel Xeon)."]}